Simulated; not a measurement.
{"formula": "BaCaPd4In2", "space_group": "P-6m2", "property": "plasma frequency and Fermi velocity", "method": {"name": "r²SCAN", "program": "The DFT code and BoltzTraP2 26.3.1", "known_error": "In our tests on 28 metals, its plasma frequencies missed the measured ones by 13% in the median and were mostly too high, most of all in the magnets Fe and FeSn, at 1.7 and 2.6 times the measured."}, "notes": ["BoltzTraP2 interpolated the bands from 220 irreducible k-points. The sums over the Fermi surface are at 300 K, without spin–orbit coupling. The plasma frequency is Drude's, unscreened. All electrons are taken to have one mean free path λ, which isn't calculated. Correlations that make electrons heavier are left out."], "values": {"plasma_frequency_eV": 5.04, "rms_fermi_velocity_1e5_m_per_s": 7.47, "resistivity_times_mean_free_path_1e-16_ohm_m2": 15.1, "lowest_plasma_frequency_eV": 3.23, "highest_plasma_frequency_eV": 5.74, "resistivity_times_mean_free_path_along_best_axis_1e-16_ohm_m2": 11.8, "resistivity_times_mean_free_path_along_worst_axis_1e-16_ohm_m2": 34.7}, "structure": {"cell": {"a": 4.616, "c": 10.115}, "sites": [["Ba", "1a", 0, 0, 0], ["Ca", "1d", "1/3", "2/3", 0.5], ["Pd", "2g", 0, 0, 0.3334], ["Pd", "2h", "1/3", "2/3", 0.2171], ["In", "2i", "2/3", "1/3", 0.2732]], "relaxed_in": "r²SCAN", "starting_structure": "a calculated one from the Open Quantum Materials Database"}, "ground_state": {"method": "r²SCAN", "program": "dft", "energy_above_hull_meV_per_atom": 26, "magnetic_order": "none"}, "notes_on_the_results": {"notes": ["The plasma frequency is 5.74 eV in the ab plane and 3.23 along c, with a root mean square of 5.04. On their own k-mesh, these sums have 0.41 states per eV and atom at the Fermi level.", "The resistivity times λ is 11.8 × 10⁻¹⁶ Ω m² in the ab plane and 34.7 along c, with a harmonic mean of 15.1."]}, "run_times": {"this_property": ["r²SCAN single point with band energies, 2 runs (8 atoms, 324 k-points): 25 s (bands at 42 k-points) and 35 s (bands at 96 k-points) on 4 vCPUs (AMD EPYC).", "r²SCAN single point with band energies, 3 runs (8 atoms, 324 k-points): from 21 s (bands at 220 k-points) to 28 s (bands at 320 k-points) on 16 vCPUs (AMD EPYC), summing to 75 s.", "BoltzTraP2, band interpolation and Boltzmann transport, 3 runs (8 atoms, 5 bands): from 7 s (42 irreducible k-points) to 9 s (220 irreducible k-points) on 4 vCPUs (AMD EPYC), summing to 24 s.", "Together these used 26 vCPU-minutes."]}}